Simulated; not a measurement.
{"formula": "K3Lu(PO4)2", "space_group": "P2_1/m", "property": "refractive index and optical absorption", "method": {"name": "r²SCAN by independent particles, moved to HSE06's gap, without excitons, local fields, phonons or spin–orbit coupling", "program": "dft", "known_error": "In our tests on 54 crystals with direct gaps over 1.2 eV, it missed the refractive index measured below the gap by 3% on average, while Abbe numbers were about a quarter too high, and absorption near the edge was often only half the measured."}, "notes": ["r²SCAN puts lutetium's filled 4f level too high, so it may form the valence top here or mix into it, where a real crystal's doesn't.", "The onsets share the error of HSE06's gap. In our tests on 19 crystals other than halides to which it gave over 6 eV, HSE06 missed the measured gap, mostly an edge of absorption, by 0.65 eV on average, and was usually too narrow.", "The remaining notes are on the crystal's structure and ground state.", "The gap in r²SCAN is typically 20 to 30% too narrow, by our tests."], "values": {"refractive_index_at_long_wavelengths": 1.65, "electronic_permittivity": 2.71, "refractive_index_at_589_nm": 1.66, "refractive_index_at_589_nm_by_polarisation": {"at 19° from a": 1.65, "along b": 1.66, "at 20° from c": 1.67}, "birefringence_at_long_wavelengths": 0.014, "birefringence_at_589_nm": 0.014, "abbe_number": 74, "onset_of_direct_absorption_at_1_per_μm_eV": 7.75, "onset_above_band_gap_eV": 0.69, "onset_of_direct_absorption_at_10_per_μm_eV": 8.17, "direct_absorption_at_589_nm_per_μm": 0, "efficiency_of_an_ideal_solar_cell_0.5_μm_thick_by_direct_absorption_percent": 0.0}, "structure": {"cell": {"a": 7.359, "b": 5.597, "c": 9.274, "beta": 90.89}, "sites": [["K", "2e", 0.0029, 0.25, 0.1915], ["K", "2e", 0.2962, 0.25, 0.9202], ["K", "2e", 0.8644, 0.25, 0.5862], ["Lu", "2e", 0.5078, 0.25, 0.2871], ["P", "2e", 0.3173, 0.25, 0.5726], ["P", "2e", 0.726, 0.25, 0.9077], ["O", "2e", 0.2122, 0.25, 0.4269], ["O", "2e", 0.519, 0.25, 0.5335], ["O", "2e", 0.6672, 0.25, 0.067], ["O", "2e", 0.9326, 0.25, 0.8962], ["O", "4f", 0.2693, 0.0254, 0.662], ["O", "4f", 0.3519, 0.525, 0.1686]], "relaxed_in": "r²SCAN", "starting_structure": "a calculated one from the Materials Project"}, "ground_state": {"method": "r²SCAN", "program": "dft", "energy_above_hull_meV_per_atom": 0, "magnetic_order": "none"}, "notes_on_the_results": {"notes": ["Every transition is moved up by 1.05 eV, which makes the least direct gap 7.13 eV, as in HSE06. The band gap in HSE06 is 7.06 eV, and without phonons nothing is absorbed between the two.", "The transition across r²SCAN's least direct gap, at Γ, is weak: its Kane energy 2|p|²/m is 0.04 eV, as a mean over polarisations. That is summed over the 3 transitions within about 0.03 eV of the lowest. The first transition at that point whose mean Kane energy is 1 eV or more lies 1.07 eV higher.", "Direct absorption that is under 1 per μm, but can still matter in a thick piece, begins at the least direct gap of 7.13 eV.", "Some polarisation reaches 1 per μm at 7.53 eV, and at 8.01 eV all of them do, a spread of 0.48 eV. The first polarisation lies along b and the last at 8° from c, 90° apart.", "Up to 14 eV, the mean ε₂, smoothed by 0.1 eV, has peaks of 2.2 at 8.7 eV and 3.2 at 10.8 eV."]}, "run_times": {"this_property": ["HSE06 single point with band energies (28 atoms, 18 k-points, bands at 6 k-points): 30 s on 16 vCPUs (AMD EPYC).", "r²SCAN single point with independent-particle optics (28 atoms, 48 k-points, 24-point k-mesh for the optics, 208 bands, k·p interpolation between the k-points): 1.8 min on 4 vCPUs (AMD EPYC).", "r²SCAN single point with independent-particle optics (28 atoms, 48 k-points, 1 k-point for the optics, 67 empty bands): 18 s on 16 vCPUs (AMD EPYC).", "Together these used 20 vCPU-minutes."]}}